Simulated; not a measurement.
{"series": "Crystals in P-6m2 with 1 Li and 1 X in the primitive cell (further candidates)", "what_changes": "the element X, and at times its site or the structure's type", "about": "These values are gathered from the members' own records, and the series may have further members that aren't given here. A pair of members is compared in the methods that have both. The methods disagree on it if two put it in opposite orders, each by more than any stated margin, and it's otherwise too close to tell if one is within that margin. Signs are counted likewise. A percentage is null where the mean size is within the margin. Agreement between methods doesn't show that they're right.", "quantities": [{"quantity": "the mean ρλ at 295 K, in 1e-16 Ω m²", "methods_and_checks": ["Plane-wave PAW DFT, on perfect crystals, each at its functional's own 0 K lattice."], "members": [{"member": "LiPd (space group P-6m2)", "r²SCAN": 11.9, "PBEsol": 10.3, "RPBE": 12.4, "r²SCAN with spin–orbit coupling": 12.0, "LAK": 12.2, "TASK": 12.5, "HSE06": 12.4}, {"member": "LiIr (space group P-6m2)", "r²SCAN": 8.0, "PBEsol": 7.92, "RPBE": 8.2, "r²SCAN with spin–orbit coupling": 10.1, "LAK": 8.15, "TASK": 8.02, "HSE06": 8.13}, {"member": "LiPt (space group P-6m2)", "r²SCAN": 9.72, "PBEsol": 9.7, "RPBE": 9.88, "r²SCAN with spin–orbit coupling": 10.6, "LAK": 9.75, "TASK": 9.69, "HSE06": 9.62}], "agreement": {"margin": 0.05, "all methods": {"on_each_member's_sign": {"agree": 3, "disagree": 0}, "on_each_pair's_order": {"agree": 3, "disagree": 0}}, "PBEsol against r²SCAN": {"on_each_member's_sign": {"agree": 3, "disagree": 0}, "on_each_pair's_order": {"agree": 3, "disagree": 0}, "mean_difference": -0.567, "mean_absolute_difference_as_percent_of_the_mean_size": 5.7, "mean_absolute_difference_in_changes_between_members_as_percent_of_their_mean_size": 40.5}, "RPBE against r²SCAN": {"on_each_member's_sign": {"agree": 3, "disagree": 0}, "on_each_pair's_order": {"agree": 3, "disagree": 0}, "mean_difference": 0.287, "mean_absolute_difference_as_percent_of_the_mean_size": 2.9, "mean_absolute_difference_in_changes_between_members_as_percent_of_their_mean_size": 8.7}, "r²SCAN with spin–orbit coupling against r²SCAN": {"on_each_member's_sign": {"agree": 3, "disagree": 0}, "on_each_pair's_order": {"agree": 3, "disagree": 0}, "mean_difference": 1.03, "mean_absolute_difference_as_percent_of_the_mean_size": 10.4, "mean_absolute_difference_in_changes_between_members_as_percent_of_their_mean_size": 51.3}, "LAK against r²SCAN": {"on_each_member's_sign": {"agree": 3, "disagree": 0}, "on_each_pair's_order": {"agree": 3, "disagree": 0}, "mean_difference": 0.16, "mean_absolute_difference_as_percent_of_the_mean_size": 1.6, "mean_absolute_difference_in_changes_between_members_as_percent_of_their_mean_size": 6.9}, "TASK against r²SCAN": {"on_each_member's_sign": {"agree": 3, "disagree": 0}, "on_each_pair's_order": {"agree": 3, "disagree": 0}, "mean_difference": 0.197, "mean_absolute_difference_as_percent_of_the_mean_size": 2.2, "mean_absolute_difference_in_changes_between_members_as_percent_of_their_mean_size": 16.2}, "HSE06 against r²SCAN": {"on_each_member's_sign": {"agree": 3, "disagree": 0}, "on_each_pair's_order": {"agree": 3, "disagree": 0}, "mean_difference": 0.177, "mean_absolute_difference_as_percent_of_the_mean_size": 2.5, "mean_absolute_difference_in_changes_between_members_as_percent_of_their_mean_size": 15.4}}}, {"quantity": "the bulk's mean phonon-limited resistivity at 295 K, in µΩ cm", "methods_and_checks": ["Plane-wave PAW DFT, on perfect crystals, each at its functional's own 0 K lattice. The linearised Boltzmann equation was solved with harmonic phonons and their couplings from density-functional perturbation theory. It leaves out thermal expansion, anharmonicity, defects, and scattering by other electrons or by spins. A mean resistivity is that of the mean conductivity. A mean free path is the Fermi surface's ρλ over the resistivity, unless it's weighted by the current. This method missed its lab check. At room temperature the main method differed from the measured phonon-limited resistivities of 10 compounds by a factor of 1.6 on average (7 too low). Studies of one compound can differ by 70%. It differed from 16 less certain values, most of which include defects' resistance, by a factor of 1.9 on average (15 too low)."], "members": [{"member": "LiPd (space group P-6m2)", "r²SCAN": 3.05, "PBEsol": 3.56, "RPBE": 3.37, "r²SCAN with spin–orbit coupling": 3.09}, {"member": "LiIr (space group P-6m2)", "r²SCAN": 9.57, "PBEsol": 8.7, "RPBE": 10.1, "r²SCAN with spin–orbit coupling": 16.1}, {"member": "LiPt (space group P-6m2)", "r²SCAN": 4.32, "PBEsol": 4.48, "RPBE": 4.63, "r²SCAN with spin–orbit coupling": 5.51}], "agreement": {"margin": 0.05, "all methods": {"on_each_member's_sign": {"agree": 3, "disagree": 0}, "on_each_pair's_order": {"agree": 3, "disagree": 0}}, "PBEsol against r²SCAN": {"on_each_member's_sign": {"agree": 3, "disagree": 0}, "on_each_pair's_order": {"agree": 3, "disagree": 0}, "mean_difference": -0.0667, "mean_absolute_difference_as_percent_of_the_mean_size": 9.1, "mean_absolute_difference_in_changes_between_members_as_percent_of_their_mean_size": 21.2}, "RPBE against r²SCAN": {"on_each_member's_sign": {"agree": 3, "disagree": 0}, "on_each_pair's_order": {"agree": 3, "disagree": 0}, "mean_difference": 0.387, "mean_absolute_difference_as_percent_of_the_mean_size": 6.8, "mean_absolute_difference_in_changes_between_members_as_percent_of_their_mean_size": 3.4}, "r²SCAN with spin–orbit coupling against r²SCAN": {"on_each_member's_sign": {"agree": 3, "disagree": 0}, "on_each_pair's_order": {"agree": 3, "disagree": 0}, "mean_difference": 2.59, "mean_absolute_difference_as_percent_of_the_mean_size": 45.8, "mean_absolute_difference_in_changes_between_members_as_percent_of_their_mean_size": 99.5}}}, {"quantity": "the mean resistivity of a 10 nm square line with diffuse walls at 295 K, in µΩ cm", "methods_and_checks": ["Plane-wave PAW DFT, on perfect crystals, each at its functional's own 0 K lattice. Each film or square line is a flawless single crystal at 295 K, with the bulk's bands, and with walls that are assumed to scatter every electron diffusely. Grain boundaries, liners, surface states and confinement are left out, so the narrowest widths only show that model's limit. It's solved in the relaxation-time approximation, in which each state takes the transport time of the nearest patch of the Fermi surface in the bulk's full Boltzmann solution for scattering by phonons. A mean is over 192 evenly spread orientations, as for long grains in series. This model passed its lab check on elemental metals' films. With diffuse faces the main method differed from 16 measured rises in resistivity of thin single-crystal films, of 6 elemental metals and nearly all from one laboratory, by 39% on average (12 too low), where our limit for passing is 50%, and gave about half of the one magnet's. It differed from 12 less certain values by a factor of 1.5 on average. An earlier study of this model missed a stricter limit on more films. Lines are unchecked. No compound has a firm check."], "members": [{"member": "LiPd (space group P-6m2)", "r²SCAN": 23.2, "PBEsol": 21.8, "RPBE": 23.5, "r²SCAN with spin–orbit coupling": 23.4}, {"member": "LiIr (space group P-6m2)", "r²SCAN": 935.0, "PBEsol": 839.0, "RPBE": 908.0, "r²SCAN with spin–orbit coupling": 564.0}, {"member": "LiPt (space group P-6m2)", "r²SCAN": 23.5, "PBEsol": 22.0, "RPBE": 23.5, "r²SCAN with spin–orbit coupling": 27.1}], "agreement": {"margin": 0.2, "all methods": {"on_each_member's_sign": {"agree": 3, "disagree": 0}, "on_each_pair's_order": {"agree": 2, "disagree": 0, "too_close_to_tell": 1}}, "PBEsol against r²SCAN": {"on_each_member's_sign": {"agree": 3, "disagree": 0}, "on_each_pair's_order": {"agree": 2, "disagree": 0, "too_close_to_tell": 1}, "mean_difference": -33.0, "mean_absolute_difference_as_percent_of_the_mean_size": 10.1, "mean_absolute_difference_in_changes_between_members_as_percent_of_their_mean_size": 10.4}, "RPBE against r²SCAN": {"on_each_member's_sign": {"agree": 3, "disagree": 0}, "on_each_pair's_order": {"agree": 2, "disagree": 0, "too_close_to_tell": 1}, "mean_difference": -8.9, "mean_absolute_difference_as_percent_of_the_mean_size": 2.8, "mean_absolute_difference_in_changes_between_members_as_percent_of_their_mean_size": 3.0}, "r²SCAN with spin–orbit coupling against r²SCAN": {"on_each_member's_sign": {"agree": 3, "disagree": 0}, "on_each_pair's_order": {"agree": 3, "disagree": 0}, "mean_difference": -122.0, "mean_absolute_difference_as_percent_of_the_mean_size": 38.2, "mean_absolute_difference_in_changes_between_members_as_percent_of_their_mean_size": 41.1}}}]}